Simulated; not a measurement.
{"formula": "AgHg2InSe4", "space_group": "I-42m", "property": "relaxed structure and formation energy", "method": {"name": "r²SCAN+rVV10", "program": "dft", "known_error": "On compounds with a large volume per atom in our tests, it missed measured formation enthalpies by 0.06 eV per atom and volumes by 1.7% on average. Its competing phases and elements may have used any of our builds. Put on one zero, their energies agreed within 0.13 meV per atom in nine of ten, but about one magnetic run in fifty ended in another state."}, "notes": ["A learned potential took the relaxation's first steps, and DFT finished it. No distortion of lower symmetry was looked for, except any that an order of spins or orbitals brings, so the crystal may be unstable against one.", "The values with spin–orbit coupling rest on a further run, with no atom moved. All the others leave it out.", "The hull is built from a list of measured and predicted phases of these elements, in the same method. Most of those were relaxed by a learned potential and then loosely by DFT, which in a few left the potential's cell as it was.", "In our tests the cohesive energies of 22 transition metals missed by 0.4 eV per atom on average, and a compound carries its elements' errors in proportion.", "Our list of phases has no other structure of this formula, so none was compared.", "r²SCAN+rVV10 puts Cu's and Ag's filled d levels too high, so such a compound's gap is typically 0.6 to 1.1 eV too narrow, and can close."], "caution": "Some of these results are doubtful; see the notes after them.", "values": {"formation_energy_eV_per_atom": -0.363, "energy_above_hull_meV_per_atom": 13, "cohesive_energy_eV_per_atom": 2.63, "band_gap_eV": 0.0, "states_at_fermi_level_per_eV_per_atom": 0.003, "unenhanced_sommerfeld_coefficient_mJ_per_K2_per_mol_of_atoms": 0.007, "density_g_per_cm3": 6.89, "volume_Å3_per_atom": 28.3, "magnetic_order": "none", "formation_energy_with_spin_orbit_eV_per_atom": -0.368, "band_gap_with_spin_orbit_eV": 0.0, "states_at_fermi_level_with_spin_orbit_per_eV_per_atom": 0.0, "dimensions_of_bonding": 3, "is_polar": false, "nearest_neighbours_Å": {"In–Se": 2.6, "Ag–Se": 2.63, "Hg–Se": 2.67}, "neighbours": {"Ag": "4 Se at 2.63 Å [AgSe₄ tetrahedron]", "Hg": "4 Se at 2.67 Å [HgSe₄ tetrahedron]", "In": "4 Se at 2.60 Å [InSe₄ tetrahedron]", "Se": "1 In at 2.60 Å, 1 Ag at 2.63 Å and 2 Hg at 2.67 Å"}, "lowest_mixture_of_other_formulas": [{"formula": "HgSe", "space_group": "P3_221", "share_of_atoms": 0.5, "formation_energy_eV_per_atom": -0.254, "structure_is_from": "the Materials Project"}, {"formula": "AgInSe2", "space_group": "I-42d", "share_of_atoms": 0.5, "formation_energy_eV_per_atom": -0.499, "structure_is_from": "the Materials Project"}], "energy_above_that_mixture_meV_per_atom": 13}, "structure": {"cell": {"a": 6.132, "c": 12.042}, "sites": [["Ag", "2a", 0, 0, 0], ["Hg", "4d", 0, 0.5, 0.25], ["In", "2b", 0, 0, 0.5], ["Se", "8i", 0.2482, 0.2482, 0.3787]], "relaxed_in": "r²SCAN+rVV10", "before_relaxation": {"source": "a calculated one from the Alexandria database", "space_group": "I-42m", "cell": {"a": 6.225, "c": 12.298}, "sites": [["Ag", "2a", 0, 0, 0], ["Hg", "4d", 0, 0.5, 0.25], ["In", "2b", 0, 0, 0.5], ["Se", "8i", 0.2485, 0.2485, 0.3791]]}}, "notes_on_the_results": {"notes": ["The states at the Fermi level are averaged over about 0.1 eV. The mesh of k-points doesn't resolve so few, so they and the Sommerfeld coefficient are only rough.", "Through its 4 Se, Ag shares corners with 8 Hg and 4 In. Through its 4 Se, Hg shares corners with 4 Ag, 4 Hg (Hg–Se–Hg 109°) and 4 In. Through its 4 Se, In shares corners with 4 Ag and 8 Hg.", "The formation energy is relative to fcc Ag, solid Hg, fcc In and trigonal Se.", "The HgSe in the mixture lies 24 meV per atom below its usual form, which is in space group F-43m (COD 9000047).", "No lower state came from starting with parallel spins.", "Any gap is under 0.05 eV, as the valence and conduction bands touch or nearly do. They are at most 0.01 eV apart.", "With spin–orbit coupling any gap is at most 0.02 eV."]}, "run_times": {"relaxation_and_ground_state": ["The learned potential PET-MAD, first guess at the structure, which DFT may not use (8 atoms): 11 s on 4 vCPUs (AMD EPYC).", "r²SCAN+rVV10 single point, 5 runs (8 atoms): from 13 s (36 k-points, spin-polarised) to 24 s (392 k-points) on 4 vCPUs (AMD EPYC), summing to 86 s.", "r²SCAN+rVV10 relaxation (8 atoms, 75 k-points, 5 steps): 19 s on 4 vCPUs (AMD EPYC).", "r²SCAN+rVV10 relaxation (8 atoms, 200 k-points, 2 steps): 8 s on 16 vCPUs (AMD EPYC).", "r²SCAN+rVV10 single point with band energies, 2 runs (8 atoms, 200 k-points): 14 s (bands at 112 k-points) and 25 s (bands at 302 k-points) on 16 vCPUs (AMD EPYC).", "r²SCAN+rVV10 single point with band energies, 2 runs (8 atoms, 200 k-points): 16 s (bands at 11 k-points) and 18 s (bands at 12 k-points) on 4 vCPUs (AMD EPYC).", "r²SCAN+rVV10 single point with density of states (8 atoms, 75 k-points, 600-point k-mesh for the density of states): 39 s on 4 vCPUs (AMD EPYC).", "r²SCAN+rVV10+SOC single point with density of states (8 atoms, 75 k-points, 600-point k-mesh for the density of states): 65 s on 16 vCPUs (AMD EPYC).", "r²SCAN+rVV10+SOC single point with band energies (8 atoms, 75 k-points, bands at 9 k-points): 12 s on 16 vCPUs (AMD EPYC).", "Together these used 46 vCPU-minutes."]}}